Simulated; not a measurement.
{"material": "amorphous Si₈₃Zr₁₂La₅ oxide", "family": "silicate glasses and oxynitrides", "design": {"base": "Si", "second": "La", "second_percent": 5, "third": "Zr", "third_percent": 12, "fourth": null, "fourth_percent": 0, "nitrogen": 0}, "nominal_atomic_percent": {"La": 1.68, "O": 66.39, "Si": 27.9, "Zr": 4.03}, "method": "One cell of this glass, which learned potentials quenched from the melt and DFT then relaxed. One cell's values scatter about the glass's. Springs kept the hot anions from pairing. So fast a quench leaves more disorder than a real glass has, and the composition may really crystallise or unmix. VASP then calculated the cells in r²SCAN+rVV10 at one k-point, without spin. A cell counts as relaxed if no force is over 0.15 eV/Å. A learned potential proposes how the ions follow a strain or a field, and directions in which it slides are pinned. That can leave one cell's modulus a fifth too high. The moduli are Voigt's averages, an upper bound. Neighbours are counted within 1.32 times the cation's usual distance to its three nearest anions, and their means are over the cations. The mean bond length averages each kind of bond's median. The formation energy is from the elements' crystals and molecules, whose runs had their own cutoff and k-meshes, with no correction. The electrons' responses are plain r²SCAN's. The spectrum is of independent electrons on a finer mesh, with the empty bands raised by HSE06's shift. Tauc's line is fitted where α is 30,000 to 200,000 per cm, and no gap is given where it ends well below the cells' lowest transitions. The index is at 633 nm, from ε∞ in a finite field, with that spectrum's dispersion.", "check_against_measurements": {"summary": "Against measurements on dense films and bulk glasses of oxides and oxynitrides, this method's mean error, and its root-mean-square error in a change, were: density 1% low and 5% (45 cases); Young's modulus 18% low and 21% (29 cases); index 1% high and 3% (34 cases); dielectric constant κ 3% low and 37% (76 cases); Tauc gap 13% low and 23% (31 cases, and 1 with no value). Over amorphous materials of all sorts, they were 1% high and 2% for 50 bond lengths, and 1% high and 13% for 53 coordination numbers. No formation energy or thermal conductivity was compared.", "properties": {"density": {"bar": "met", "least_change_taken_as_resolved": "12%"}, "Young's modulus": {"bar": "missed, with an error in a change of 21% (23% among films), against a bar of 11% and 64% for predicting no change", "least_change_taken_as_resolved": "26%"}, "refractive index": {"bar": "missed, with an error in a change of 4.1% among films, against a bar of 3.5% and 19% for predicting no change", "least_change_taken_as_resolved": "7%"}, "dielectric constant κ": {"bar": "missed, with an error in a change of 37% (45% among films), against a bar of 15% and 90% for predicting no change", "least_change_taken_as_resolved": "45%"}, "Tauc gap": {"bar": "missed, with an error in a change of 23%, against a bar of 9% and 39% for predicting no change", "least_change_taken_as_resolved": "26%"}, "mean bond length": {"bar": "missed, with an error in a change of 2.7% among films, against a bar of 2% and 22% for predicting no change", "least_change_taken_as_resolved": "4%"}, "mean coordination number": {"bar": "missed, with an error in a change of 13% (15% among films), against a bar of 10% and 69% for predicting no change", "least_change_taken_as_resolved": "17%"}}}, "atoms_in_the_cell": {"La": 2, "O": 67, "Si": 28, "Zr": 4}, "density_g_per_cm3": 2.879, "youngs_modulus_gpa": 53.332, "mean_coordination": 4.265, "mean_bond_length_angstrom": 1.758, "formation_energy_ev_per_atom": -3.068, "static_dielectric_constant": 6.445, "refractive_index": 1.59, "tauc_gap_ev": 5.896, "bulk_modulus_gpa": 29.372, "shear_modulus_gpa": 22.271, "electronic_dielectric_constant": 2.49, "hse06_gap_between_levels_at_gamma_ev": 5.883, "failures": [], "structure_from_the_learned_potential": {"cubic_cell_side_angstrom": 11.316, "positions_angstrom": {"La": [[0.225, 0.908, 10.783], [4.84, 3.06, 10.155]], "O": [[7.334, 8.992, 4.4], [9.346, 10.584, 2.297], [7.919, 9.838, 6.85], [0.835, 9.593, 1.461], [0.685, 8.803, 8.225], [4.101, 8.92, 5.682], [10.484, 7.494, 1.574], [0.488, 2.545, 8.047], [0.165, 6.327, 8.939], [10.025, 4.099, 9.15], [2.594, 1.887, 6.448], [2.55, 9.347, 3.508], [6.403, 10.877, 10.102], [9.129, 2.781, 7.101], [9.193, 6.383, 10.238], [2.421, 7.413, 9.834], [4.017, 5.201, 3.189], [2.213, 11.133, 10.63], [0.393, 11.022, 3.508], [6.855, 1.167, 7.714], [0.113, 8.338, 10.653], [6.973, 7.388, 11.26], [6.135, 3.693, 3.022], [2.465, 7.029, 4.838], [2.556, 0.137, 1.906], [4.756, 11.274, 6.65], [10.887, 2.544, 0.774], [6.919, 5.954, 9.059], [10.432, 4.242, 5.527], [6.888, 0.263, 5.181], [1.248, 3.628, 4.348], [3.074, 9.779, 7.951], [4.619, 0.945, 0.2], [6.027, 4.863, 6.869], [1.322, 4.287, 1.767], [6.362, 6.357, 4.501], [0.988, 0.039, 7.575], [1.534, 9.38, 5.853], [8.957, 0.24, 11.225], [6.817, 10.821, 1.363], [5.234, 2.325, 5.863], [7.066, 7.357, 6.848], [7.839, 3.816, 4.952], [2.969, 5.175, 11.132], [8.069, 1.627, 2.03], [11.211, 5.093, 11.222], [9.692, 4.515, 1.99], [4.393, 9.962, 0.535], [4.05, 3.161, 8.142], [4.361, 7.323, 0.405], [3.667, 4.241, 5.607], [5.771, 5.318, 1.065], [10.541, 8.714, 3.839], [8.599, 5.351, 7.034], [5.588, 9.138, 7.935], [3.931, 3.429, 1.338], [6.96, 2.464, 10.309], [9.795, 1.421, 9.139], [8.691, 6.909, 3.445], [0.125, 1.665, 5.674], [2.146, 2.657, 10.963], [6.282, 7.672, 2.35], [0.118, 6.221, 3.607], [7.921, 8.415, 9.072], [9.346, 10.754, 4.877], [1.804, 7.195, 1.068], [10.077, 2.46, 3.704]], "Si": [[7.858, 10.271, 5.277], [6.006, 0.946, 6.384], [8.328, 0.159, 1.387], [2.918, 6.8, 11.254], [7.123, 8.722, 7.694], [1.112, 1.522, 6.925], [10.269, 7.254, 3.173], [7.177, 7.508, 3.716], [10.244, 10.296, 3.617], [2.667, 8.613, 4.959], [7.113, 5.858, 7.44], [4.961, 4.398, 2.144], [5.83, 6.965, 0.978], [7.774, 7.041, 9.931], [10.195, 2.736, 8.317], [4.405, 9.763, 7.047], [0.88, 7.714, 9.373], [10.456, 5.468, 9.854], [11.013, 4.076, 1.16], [5.691, 10.912, 0.208], [0.466, 8.132, 0.889], [8.947, 4.069, 6.129], [3.303, 11.217, 0.447], [2.462, 3.832, 0.641], [11.16, 2.976, 4.766], [3.819, 2.944, 6.585], [1.623, 10.362, 2.669], [1.564, 9.853, 7.393]], "Zr": [[7.766, 0.944, 9.526], [1.948, 5.383, 3.846], [8.445, 3.264, 2.959], [5.621, 4.583, 4.939]]}}, "structure_relaxed_by_dft": {"cubic_cell_side_angstrom": 11.299, "positions_angstrom": {"La": [[0.226, 0.896, 10.785], [4.817, 3.024, 10.121]], "O": [[7.328, 8.998, 4.406], [9.34, 10.577, 2.307], [7.898, 9.855, 6.858], [0.829, 9.578, 1.46], [0.676, 8.79, 8.209], [4.108, 8.91, 5.676], [10.459, 7.479, 1.584], [0.489, 2.561, 8.011], [0.158, 6.308, 8.908], [9.997, 4.083, 9.147], [2.58, 1.868, 6.41], [2.562, 9.333, 3.492], [6.404, 10.845, 10.081], [9.105, 2.77, 7.092], [9.184, 6.372, 10.239], [2.416, 7.397, 9.816], [4.003, 5.211, 3.155], [2.214, 11.1, 10.595], [0.407, 11.016, 3.511], [6.833, 1.203, 7.706], [0.106, 8.312, 10.637], [6.966, 7.396, 11.254], [6.111, 3.678, 3.024], [2.475, 7.017, 4.831], [2.553, 0.144, 1.888], [4.755, 11.264, 6.65], [10.865, 2.546, 0.786], [6.916, 5.963, 9.049], [10.412, 4.218, 5.504], [6.885, 0.29, 5.171], [1.248, 3.593, 4.321], [3.066, 9.772, 7.942], [4.621, 0.927, 0.194], [6.011, 4.865, 6.865], [1.326, 4.286, 1.769], [6.35, 6.357, 4.511], [0.974, 0.04, 7.565], [1.54, 9.371, 5.838], [8.945, 0.224, 11.206], [6.812, 10.78, 1.367], [5.215, 2.336, 5.844], [7.074, 7.362, 6.841], [7.814, 3.809, 4.94], [2.966, 5.159, 11.112], [8.044, 1.628, 2.007], [11.21, 5.088, 11.203], [9.681, 4.531, 2.0], [4.387, 9.926, 0.531], [4.018, 3.165, 8.111], [4.355, 7.303, 0.412], [3.643, 4.245, 5.577], [5.784, 5.312, 1.069], [10.535, 8.706, 3.842], [8.588, 5.342, 7.016], [5.578, 9.118, 7.939], [3.932, 3.41, 1.327], [6.958, 2.446, 10.309], [9.798, 1.404, 9.118], [8.675, 6.901, 3.464], [0.1, 1.643, 5.655], [2.145, 2.636, 10.95], [6.271, 7.673, 2.363], [0.118, 6.202, 3.62], [7.927, 8.419, 9.069], [9.347, 10.754, 4.89], [1.796, 7.175, 1.072], [10.047, 2.44, 3.673]], "Si": [[7.853, 10.279, 5.281], [5.994, 0.964, 6.371], [8.316, 0.151, 1.388], [2.913, 6.786, 11.238], [7.119, 8.722, 7.696], [1.096, 1.516, 6.902], [10.253, 7.239, 3.187], [7.167, 7.512, 3.728], [10.241, 10.289, 3.628], [2.677, 8.603, 4.945], [7.107, 5.861, 7.429], [4.954, 4.392, 2.132], [5.827, 6.963, 0.989], [7.772, 7.045, 9.929], [10.181, 2.731, 8.301], [4.402, 9.75, 7.045], [0.874, 7.694, 9.351], [10.44, 5.455, 9.839], [10.998, 4.08, 1.165], [5.691, 10.871, 0.206], [0.456, 8.112, 0.893], [8.928, 4.057, 6.114], [3.302, 11.185, 0.435], [2.458, 3.82, 0.641], [11.135, 2.951, 4.737], [3.789, 2.941, 6.553], [1.627, 10.349, 2.661], [1.557, 9.84, 7.38]], "Zr": [[7.767, 0.935, 9.507], [1.953, 5.364, 3.846], [8.42, 3.265, 2.939], [5.61, 4.583, 4.938]]}}, "run_times": ["melt and quench on the learned potential PET-MAD-S 1.6 (with VASP's single points, to correct its pressure), 6 runs (101 to 102 atoms): 4,883 to 7,198 s each on 4 vCPUs (AMD EPYC).", "r²SCAN+rVV10 relaxation in VASP, 6 runs (101 to 102 atoms): 297 to 845 s each on 16 vCPUs (AMD EPYC, Intel Xeon).", "r²SCAN response to a field in VASP, 4 runs (101 atoms): 1,701 to 4,045 s each on 16 vCPUs (AMD EPYC, Intel Xeon).", "r²SCAN+rVV10 force constants in VASP, 4 runs (101 atoms): 535 to 880 s each on 16 vCPUs (AMD EPYC, Intel Xeon).", "r²SCAN+rVV10 elastic constants in VASP, 6 runs (101 to 102 atoms): 636 to 2,030 s each on 16 vCPUs (AMD EPYC, Intel Xeon).", "HSE06 levels in VASP, 4 runs (101 atoms): 167 to 270 s each on 16 vCPUs (AMD EPYC, Intel Xeon).", "r²SCAN optical spectrum in VASP, 4 runs (101 atoms): 544 to 1,082 s each on 16 vCPUs (AMD EPYC, Intel Xeon).", "r²SCAN response to a field in VASP (again, by damped steps, as the Born charges had missed their sum rule) (101 atoms): 1,112 s on 16 vCPUs (Intel Xeon)."]}